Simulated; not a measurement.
{"material": "amorphous Zr₅₈La₄₂ oxide", "nominal_atomic_percent": {"La": 15.05, "O": 64.16, "Zr": 20.79}, "how_its_cells_were_made": "The learned potential PET-MAD-S 1.6 cooled 6 melts of about 101 atoms (starting temperature 3800 to 4400 K) at 85 to 750 K/ps, with its pressure corrected to DFT's, to 45% of their starting temperature, and then to 300 K in a few ps. VASP, in r²SCAN+rVV10 without spin, then relaxed each glass's atoms and volume at 0 K. Springs kept the hot anions from pairing. So fast a quench leaves more disorder than a real glass has, and the composition may really crystallise or unmix.", "cell": "Number 6 of 6. One cell's values scatter about the glass's.", "atoms_in_the_cell": {"La": 16, "O": 66, "Zr": 21}, "structure": {"method": "A learned potential's quench, last relaxed in r²SCAN+rVV10 by our DFT code.", "cubic_cell_side_angstrom": 11.34, "positions_angstrom": {"La": [[1.51, 1.6, 10.38], [1.2, 0.33, 4.64], [1.84, 3.07, 7.32], [4.48, 11.01, 10.66], [4.42, 7.83, 7.42], [7.08, 9.27, 1.04], [7.41, 2.88, 4.1], [1.87, 8.74, 0.74], [4.33, 0.42, 6.9], [7.6, 1.7, 0.33], [8.96, 5.4, 1.77], [1.54, 9.79, 8.41], [7.23, 9.48, 8.65], [8.7, 5.73, 6.47], [10.11, 0.82, 7.5], [6.72, 7.66, 4.13]], "O": [[3.38, 7.59, 9.67], [6.73, 3.43, 1.69], [0.52, 8.03, 10.08], [6.11, 9.35, 6.36], [5.05, 9.37, 3.53], [2.05, 10.62, 10.72], [10.88, 1.03, 0.17], [6.82, 0.72, 7.4], [2.59, 4.4, 9.29], [8.74, 0.86, 4.97], [1.23, 2.61, 3.39], [10.76, 4.2, 2.62], [1.71, 8.28, 3.04], [8.65, 7.74, 5.4], [5.55, 6.88, 1.86], [11.31, 2.67, 8.85], [0.08, 2.11, 5.88], [3.4, 4.64, 2.27], [1.49, 5.09, 3.96], [2.97, 1.87, 5.48], [5.9, 0.13, 1.44], [7.19, 5.41, 3.37], [1.99, 6.98, 7.6], [0.33, 4.84, 6.34], [7.01, 3.63, 6.38], [10.95, 10.86, 9.27], [5.79, 0.74, 4.79], [8.85, 7.73, 2.41], [5.34, 5.43, 8.41], [0.06, 7.44, 4.98], [8.91, 1.89, 2.45], [11.14, 0.59, 2.81], [2.95, 9.98, 5.92], [11.31, 6.55, 1.7], [4.33, 9.04, 0.64], [10.42, 9.79, 4.14], [9.28, 4.13, 4.85], [3.91, 2.02, 10.59], [2.89, 10.83, 3.15], [8.78, 10.17, 6.92], [6.1, 6.34, 6.06], [9.04, 8.94, 10.46], [11.1, 5.5, 9.55], [8.39, 4.43, 8.49], [7.62, 10.07, 3.68], [1.04, 3.42, 0.65], [8.76, 10.9, 1.12], [5.15, 4.06, 4.3], [0.18, 10.43, 6.58], [10.42, 7.7, 7.7], [6.53, 3.33, 9.97], [6.24, 7.61, 10.36], [4.54, 9.98, 8.55], [3.14, 4.61, 6.01], [5.21, 5.15, 11.21], [4.13, 2.03, 2.81], [2.38, 6.3, 0.3], [3.45, 7.28, 5.25], [6.81, 10.78, 10.43], [9.5, 3.36, 0.29], [8.0, 7.07, 8.5], [8.71, 1.94, 9.21], [8.72, 5.89, 10.79], [11.09, 9.42, 1.38], [2.3, 0.82, 8.19], [4.86, 2.88, 7.87]], "Zr": [[4.8, 0.19, 3.07], [5.47, 4.87, 2.23], [3.16, 3.3, 3.96], [1.74, 6.29, 9.55], [10.82, 8.09, 2.97], [10.21, 8.88, 6.08], [1.65, 6.3, 5.66], [7.07, 2.6, 8.14], [3.23, 8.99, 4.16], [9.89, 3.76, 9.74], [5.18, 4.62, 6.35], [4.47, 3.73, 9.81], [11.21, 3.76, 4.67], [6.99, 5.74, 9.68], [1.4, 5.05, 1.8], [10.93, 2.33, 1.76], [7.26, 10.83, 5.56], [9.92, 7.28, 9.6], [4.53, 7.13, 11.33], [10.33, 10.43, 11.18], [9.27, 11.28, 3.17]]}}, "density": {"method": "The volume that VASP's r²SCAN+rVV10 gave after the learned potential's quench.", "known_error": "It was 4% from the measured density (root mean square) in 45 oxide glasses and dense films.", "g_per_cm3": 5.91}, "thermal_conductivity": {"method": "Calculated by the harmonic theory of Allen and Feldman, in r²SCAN+rVV10 without spin, by our plane-wave PAW DFT code. That relaxed the cell's atoms again at its volume, to 0.003 eV/Å, and found its force constants by perturbation theory, at 500 eV and Γ. They were interpolated to 4×4×4 wavevectors, with the long-ranged forces of the Born charges. A mode's diffusivity sums its couplings to the others by the heat flux, and we gave that sum's delta function a Gaussian's standard deviation of 0.94 meV, which is four spacings of the lower half of the modes. The modes have Bose–Einstein statistics, and the structure is frozen at every temperature. Anharmonicity, the long free paths of sound waves, any electrons' heat and a film's interfaces are left out.", "known_error": "It usually reads low, and it failed its check on films. For about 55 bulk oxide glasses at room temperature, it gave a median 0.8 of the measured value, and 0.65 to 1.1 for eight in ten. About a quarter of those were measured as diffusivities, which we multiplied by our own heat capacities. For 19 oxide and nitride films the median was 0.8 too, but that range was 0.5 to 1.6, and it predicted the changes between one laboratory's films no better than assuming none. In–Zn and In–Ga–Zn oxides read 0.45 to 0.75, and no oxide of Hf or Zr could be checked. Other temperatures are nearly unchecked, and the cold values can be much lower still, as Si₃N₄'s was at 100 K.", "at_300_k_w_per_m_k": 0.843, "along_x_y_and_z_at_300_k_w_per_m_k": [0.875, 0.812, 0.842], "by_temperature_w_per_m_k": {"100 K": 0.442, "150 K": 0.606, "200 K": 0.718, "250 K": 0.792, "300 K": 0.843, "400 K": 0.904, "500 K": 0.936, "600 K": 0.955}}, "dielectric_response": {"method": "Perturbation theory in r²SCAN+rVV10 by our DFT code, on a shifted 2×2×2 mesh, with the ions' part from the harmonic modes at Γ. One soft mode can dominate that part in a cell.", "known_error": "These weren't themselves checked against measurements. In 356 oxide cells both constants were a median 2% above those of a method in VASP, whose static constant erred by about 25% against measured oxides. That one was 1.6 to 1.8 times too high for five of nine films with much La or Zr, and only 0.4 to 0.6 of the four highest measured constants, those of Nb₂O₅, SrTa₂O₆, LaLuO₃ and a bismuth borate.", "electronic_dielectric_constant": 4.51, "static_dielectric_constant": 28.0, "mean_born_charges_e": {"La": 4.23, "O": -2.63, "Zr": 5.06}}, "notes_on_the_results": {"remarks": ["2 of the 6 melts showed Bragg peaks at first, and ended amorphous only when cooled again, faster."]}, "run_times": ["r²SCAN+rVV10 relaxation, perturbation theory with a field and Allen–Feldman sums in our DFT code (103 atoms): 733 s on 16 vCPUs (AMD EPYC)."]}